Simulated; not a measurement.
{"reaction": "[Fe(H₂O)₆]³⁺ + C₂H₈N₂ ⇌ [Fe(C₂H₉N₂)(OH)(H₂O)₄]³⁺ + H₂O", "what": "Binding of C₂H₈N₂, to give Fe(III) with 1 × ethylenediamine, at a net charge of +3", "ligand": {"name": "ethylenediamine", "as_a_neutral_molecule": "C₂H₈N₂", "SMILES_without_its_movable_protons,_and_with_its_donors_numbered": "[NH2:1]CC[NH2:2]"}, "about": "An equilibrium in water at 25 °C and infinite dilution, of the sort that decides what wet etches, cleans and polishes dissolve and keep in solution. A complex here has one central atom, and is given in its lowest form found, with whatever number of bound waters that has. Ions and ligands are crossed to fill series, so many of these species would really precipitate, polymerise or react further, or form too slowly to be seen, and none of that is considered.", "series": ["Binding of C₂H₈N₂, to give M(III) with 1 × ethylenediamine, at a net charge of +3", "Binding of L, with a charge of 0, to give Fe(III) with 1 × L, at a net charge of +3", "Binding of C₂H₈N₂, to give Fe(III) with n × ethylenediamine, at a net charge of +3"], "method": {"solvent": "There are two models of the water, both inside a continuum. The fuller one gives each solute 12 explicit outer waters, beyond any that are bound to its centre. The other has no outer waters. The continuum has no hydrogen bonds, and hydrates small or highly charged ions too weakly, so without outer waters a reaction that neutralises charge is often too favourable by many powers of ten.", "structures": "The learned potential OrbMol-v2, with a cheap continuum and corrections from DFT, searched the number of bound waters, the donors, the protons' places, the shape and the conformation. The lowest forms were then relaxed in B3LYP-D4 by PySCF, in C-PCM water with SMD's radii, with def2-SVP on H to F, def2-TZVP on heavier atoms (less the main groups' f functions), and diffuse functions on N, chalcogens and halogens. They were ranked by their free energy in ωB97M-V, the main method, less 8 kJ/mol for each bound water, which is our estimate of its gain from outer waters. The lowest was given outer waters, as were any close second and any likely form with one or two more bound waters, which may last only among outer ones. The lowest of those was then taken, by that method and the potential's vibrations, or by DFT's own where those were in doubt. It's used in every method. The model with no outer waters uses the form from which that cluster was begun, which needn't be its own lowest. Except under its clusters, a species is described below as it is with no outer waters.", "outer_waters": "The learned potential searched about 250 arrangements of the outer waters on that form, and B3LYP-D4 relaxed the whole of the likeliest cluster in which the solute keeps its protons and ligands. Its vibrations are from one-sided differences of DFT's forces, less the potential's estimate of their anharmonic error. A solute X has the chemical potential of X(H₂O)₁₂, less that of (H₂O)₁₂ at a twelfth of the liquid's concentration. One minimum so stands for the liquid's many arrangements. Bound waters may come off as it relaxes, which leaves more than 12 outer ones, and those further ones are subtracted at water's own chemical potential. The solute's conformation isn't searched again among the waters, so it may keep an inner hydrogen bond that they would really open. A free ligand, or an ion with only water's ligands, usually has the mean of two or three independent searches. Any CCSD(T) value with outer waters is ωB97M-V's, plus what CCSD(T) changes in the reaction without them, in which each proton is for this counted as H₃O⁺ less H₂O. There is none if a species has another form among the waters.", "free_energies": "All methods share the terms for nuclear motion: a rigid rotor with B3LYP-D4's unscaled harmonic vibrations, from differences of its forces, with Grimme's free-rotor entropy for modes under about 100 cm⁻¹. Small imaginary wavenumbers, which waters' nearly free turns often give, count as real. The terms include the spin's multiplicity and the symmetry number, which for a complex and its clusters is that of its donors on the nearest ideal polyhedron, halved if it's chiral and its ligand isn't. A linear complex has the whole molecule's, if that is larger. Other forms, conformers and orbital degeneracy aren't counted. Solutes are at 1 mol/L, and water is the pure liquid.", "stand_ins": "So it searched again, with a closed-shell element standing in for the centre, for the forms of [Fe(C₂H₉N₂)(OH)(H₂O)₄]³⁺. DFT relaxed both results with the real element, and the second was taken if it was clearly lower or a new form.", "energies": "Final energies are single points by PySCF, in the def2-TZVPD basis with density fitting, in SMD's continuum of water at 25 °C, with SMD18's radii for Br and I and at least 2 Å for each metal. Elements past Kr have def2's scalar-relativistic core potentials, and there is no other relativity, no spin–orbit coupling and no counterpoise correction. The second continuum is C-PCM, with 1.2 times the van der Waals radii (1.32 Å for H, and at least 2.4 Å for metals) and no surface tensions. The values in a vacuum are on the same structures. There most ions with two or more negative charges don't bind their last electrons, which only the basis holds in. Open shells are unrestricted. Several fillings of the centre's open shell were tried where its levels lie close.", "water": "With outer waters, a water molecule's chemical potential is the step from (H₂O)₁₂ to (H₂O)₁₃, by the means of about 16 searches of each. Without them, it's that of one molecule in the continuum, at 55.34 mol/L.", "properties": "Charges, spins and Wiberg's bond orders are of ωB97M-V's orbitals in SMD, in intrinsic atomic orbitals that are built on the free atoms' Hartree–Fock orbitals. The frontier levels are that calculation's too, where the lowest empty one is often a diffuse state, and the dipole is about the centre of mass.", "tests": "Of 464 species that were searched again with twice the starts, 13 came out over 14 kJ/mol lower with outer waters, which is 2.5 powers of ten in a constant, and 13 as much higher. The largest fall was 25 kJ/mol. Of 925 searches of outer waters on ions that had several, 1 ended over 25 kJ/mol above their middle one, or the lower of two. Such a stray is left out, but wouldn't be noticed in a complex with a ligand, which nearly always has only one. In 189 reactions with no outer waters, ωB97M-V/def2-QZVPPD was 2.9 kJ/mol from the main method on average (4.2% of their free energies' mean size). In 189 reactions with no outer waters, ωB97M-V by Psi4 was 0.9 kJ/mol from the main method on average (1.3% of their free energies' mean size).", "runs": "The runs below include those on rival forms, whose warnings needn't apply to the forms that are used."}, "doubts": ["Some of these results are doubtful; see the notes after them."], "results": [{"model": "with 12 outer waters", "equation": "[Fe(H₂O)₆]³⁺ + C₂H₈N₂ ⇌ [Fe(C₂H₉N₂)(OH)(H₂O)₄]³⁺ + H₂O", "known_error": "Against 553 binding constants that were measured, or follow from measured constants, ωB97M-V's values with 12 outer waters were 2.5 powers of ten off on average (50% of their mean size), with a mean error of +1.8. The other methods' average misses were: PBE0-D3(BJ) 3.3, r²SCAN-D4 2.9, CCSD(T) 2.5 (on 131). Between like-charged cases that differ only in the ion or the ligand, the 2741 changes were off by 67% of their measured mean size, and 92% of the 1754 of a power of ten or more had the right sign. Within one oxidation state, the 2708 changes were off by 67% of their measured mean size, and 92% of the 1736 of a power of ten or more had the right sign. The check of ωB97M-V, whose marks were 2 powers of ten, 50% and 85%, was missed. For the 172 with a ligand that we class, like this one, as binding by two donors, the mean error was +2.3, with a standard deviation of 1.8. For the 19 with this ion, the mean error was +2.4, with a standard deviation of 4.2. For the 21 with this ligand, the mean error was +2.8, with a standard deviation of 1.6. Too few have this case's charges to give an error for those.", "scatter": "Independent searches of one solute's outer waters scatter by about 6 kJ/mol, which here is a standard deviation of about 1.3 in the value.", "log₁₀ K of binding": {"ωB97M-V": 9.6, "PBE0-D3(BJ)": 10.7, "r²SCAN-D4": 10.0}, "agreement": "The 3 methods agree in sign, and span 1.1, or 11% of ωB97M-V's value. They share the structures and the model of the water, whose errors aren't in that spread."}, {"model": "with no outer waters", "equation": "[Fe(H₂O)₆]³⁺ + C₂H₈N₂ ⇌ [Fe(C₂H₉N₂)(OH)(H₂O)₄]³⁺ + H₂O", "known_error": "Against 553 binding constants that were measured, or follow from measured constants, ωB97M-V's values with no outer waters were 9.3 powers of ten off on average (185% of their mean size), with a mean error of +9.3. The other methods' average misses were: PBE0-D3(BJ) 10.0, r²SCAN-D4 10.1, LC-ωPBE-D3(BJ) 10.4, CCSD(T) 9.1 (on 188). Between like-charged cases that differ only in the ion or the ligand, the 2741 changes were off by 121% of their measured mean size, and 93% of the 1754 of a power of ten or more had the right sign. Within one oxidation state, the 2708 changes were off by 120% of their measured mean size, and 93% of the 1736 of a power of ten or more had the right sign. The check of ωB97M-V, whose marks were 2 powers of ten, 50% and 85%, was missed. For the 172 with a ligand that we class, like this one, as binding by two donors, the mean error was +9.8, with a standard deviation of 4.6. For the 19 with this ion, the mean error was +18.2, with a standard deviation of 9.7. For the 21 with this ligand, the mean error was +5.5, with a standard deviation of 1.2. Too few have this case's charges to give an error for those.", "log₁₀ K of binding": {"ωB97M-V": 18.9, "PBE0-D3(BJ)": 20.8, "r²SCAN-D4": 20.9, "LC-ωPBE-D3(BJ)": 21.5}, "agreement": "The 4 methods agree in sign, and span 2.6, or 14% of ωB97M-V's value. They share the structures and the model of the water, whose errors aren't in that spread.", "in_another_continuum": {"ωB97M-V in C-PCM": 25.7}}], "free_energy's_parts_kJ_per_mol": {"ωB97M-V energy in a vacuum": -349.6, "ωB97M-V SMD solvation": 219.4, "B3LYP-D4 nuclear motion, with spin and symmetry": 22.5, "total with no outer waters": -107.7, "ωB97M-V change to the model with outer waters": 53.2, "total with 12 outer waters": -54.6}, "species": [{"species": "[Fe(H₂O)₆]³⁺", "spin": "sextet", "spins_tried": ["sextet"], "ωB97M-V_⟨S²⟩": 8.754, "coordination_number": 6, "shape": "octahedral", "bonds_to_the_centre": [{"donor": "H₂O", "B3LYP-D4_lengths_Å": [2.031, 2.032, 2.033, 2.034, 2.035, 2.036], "ωB97M-V_bond_orders": [0.27, 0.26, 0.27, 0.27, 0.27, 0.27]}], "ωB97M-V_charges_e": {"Fe": 2.03, "H₂O, on average": 0.16}, "ωB97M-V_spin_on_the_centre": 4.42, "most_positive_proton": {"on": "O", "ωB97M-V_charge_e": 0.46, "B3LYP-D4_bond_length_Å": 0.974}, "ωB97M-V_levels_eV": {"highest filled": -12.939, "lowest empty": -2.692}, "ωB97M-V_dipole_D": 3.85, "ωB97M-V_SMD_solvation_energy_kJ_per_mol": -1959.8, "B3LYP-D4_zero_point_energy_kJ_per_mol": 389.2, "symmetry_number": 24, "searched": {"relaxations by the learned potential": 264, "constitutions ranked by DFT": 7, "forms that DFT began to relax": 4}, "its_clusters_with_outer_waters": [{"hydrogen_bonds_given_to_the_outer_waters": 12, "hydrogen_bonds_taken_from_them": 2, "ωB97M-V_charge_on_them_e": 1.03, "B3LYP-D4_bonds_to_the_centre_Å": {"H₂O": [2.023, 2.024, 2.038, 2.044, 2.055, 2.057]}, "ωB97M-V_chemical_potential_less_that_with_no_outer_waters_kJ_per_mol": -102.1}, {"hydrogen_bonds_given_to_the_outer_waters": 12, "hydrogen_bonds_taken_from_them": 1, "ωB97M-V_charge_on_them_e": 1.04, "B3LYP-D4_bonds_to_the_centre_Å": {"H₂O": [2.01, 2.022, 2.025, 2.03, 2.066, 2.083]}, "ωB97M-V_chemical_potential_less_that_with_no_outer_waters_kJ_per_mol": -101.3}, {"hydrogen_bonds_given_to_the_outer_waters": 12, "hydrogen_bonds_taken_from_them": 1, "ωB97M-V_charge_on_them_e": 1.06, "B3LYP-D4_bonds_to_the_centre_Å": {"H₂O": [2.021, 2.022, 2.025, 2.046, 2.066, 2.074]}, "ωB97M-V_chemical_potential_less_that_with_no_outer_waters_kJ_per_mol": -102.6}]}, {"species": "C₂H₈N₂", "spin": "singlet", "most_positive_proton": {"on": "N", "ωB97M-V_charge_e": 0.289, "B3LYP-D4_bond_length_Å": 1.022}, "ωB97M-V_most_negative_donor's_charge_e": -0.72, "ωB97M-V_levels_eV": {"highest filled": -8.885, "lowest empty": 1.43}, "ωB97M-V_dipole_D": 0.48, "ωB97M-V_SMD_solvation_energy_kJ_per_mol": -39.3, "B3LYP-D4_zero_point_energy_kJ_per_mol": 288.7, "symmetry_number": 2, "searched": {"relaxations by the learned potential": 132, "constitutions ranked by DFT": 1, "forms that DFT began to relax": 5}, "its_clusters_with_outer_waters": [{"hydrogen_bonds_given_to_the_outer_waters": 0, "hydrogen_bonds_taken_from_them": 2, "ωB97M-V_charge_on_them_e": -0.24, "ωB97M-V_chemical_potential_less_that_with_no_outer_waters_kJ_per_mol": 13.5}, {"hydrogen_bonds_given_to_the_outer_waters": 1, "hydrogen_bonds_taken_from_them": 2, "ωB97M-V_charge_on_them_e": -0.2, "ωB97M-V_chemical_potential_less_that_with_no_outer_waters_kJ_per_mol": 15.6}, {"hydrogen_bonds_given_to_the_outer_waters": 1, "hydrogen_bonds_taken_from_them": 2, "ωB97M-V_charge_on_them_e": -0.24, "ωB97M-V_chemical_potential_less_that_with_no_outer_waters_kJ_per_mol": 13.2}]}, {"species": "[Fe(C₂H₉N₂)(OH)(H₂O)₄]³⁺", "spin": "sextet", "spins_tried": ["sextet"], "ωB97M-V_⟨S²⟩": 8.756, "coordination_number": 6, "shape": "octahedral", "opposite_each_other": ["H₂O and H₂O", "H₂O and OH", "H₂O and amine N of C₂H₉N₂"], "bonds_to_the_centre": [{"donor": "amine N of C₂H₉N₂", "B3LYP-D4_lengths_Å": [2.143], "ωB97M-V_bond_orders": [0.29]}, {"donor": "OH", "B3LYP-D4_lengths_Å": [1.85], "ωB97M-V_bond_orders": [0.63]}, {"donor": "H₂O", "B3LYP-D4_lengths_Å": [2.083, 2.086, 2.135, 2.149], "ωB97M-V_bond_orders": [0.23, 0.22, 0.19, 0.17]}], "ωB97M-V_charges_e": {"Fe": 1.91, "C₂H₉N₂": 1.11, "H₂O, on average": 0.12, "OH": -0.52}, "ωB97M-V_spin_on_the_centre": 4.32, "the_ligands'_movable_protons_are_on": {"amine N": 1}, "most_positive_proton": {"on": "O", "ωB97M-V_charge_e": 0.45, "B3LYP-D4_bond_length_Å": 0.972}, "ωB97M-V_levels_eV": {"highest filled": -10.994, "lowest empty": -1.636}, "ωB97M-V_dipole_D": 4.62, "ωB97M-V_SMD_solvation_energy_kJ_per_mol": -1748.9, "B3LYP-D4_zero_point_energy_kJ_per_mol": 629.0, "symmetry_number": 1, "searched": {"relaxations by the learned potential": 704, "constitutions ranked by DFT": 52, "forms that DFT began to relax": 26}, "B3LYP-D4_harmonic_wavenumbers_cm⁻¹": "20 67 81 87 93 115 118 143 148 156 164 166 178 192 203 217 257 276 280 293 333 334 357 370 376 381 403 417 439 464 570 588 614 626 626 632 651 828 870 942 1005 1081 1088 1136 1202 1258 1324 1357 1398 1439 1444 1455 1516 1565 1567 1572 1578 1582 1602 1620 2986 3074 3097 3133 3164 3447 3448 3507 3512 3726 3728 3731 3733 3772 3806 3808 3808 3808", "B3LYP-D4_atoms_Å": "Fe 0.000 0.000 0.000; N 1.273 3.425 0.439; C 0.456 3.761 -0.763; C 0.383 2.645 -1.790; N -0.518 1.525 -1.413; H 1.320 4.225 1.082; H 2.240 3.185 0.181; H 0.915 4.641 -1.231; H -0.546 4.042 -0.408; H 1.383 2.239 -1.999; H 0.008 3.098 -2.720; H -1.418 1.906 -1.098; H -0.740 0.999 -2.265; O 2.037 0.125 -0.418; O -2.008 -0.519 0.216; O 0.074 1.160 1.439; O -0.067 -1.367 -1.657; O 0.408 -1.770 1.122; H 0.866 2.608 0.964; H 2.451 -0.608 -0.905; H 2.630 0.345 0.321; H -2.488 -0.846 -0.565; H -2.593 0.120 0.659; H 0.369 0.833 2.305; H 0.073 -2.301 -1.425; H 0.506 -1.193 -2.423; H 1.287 -1.806 1.537; H -0.232 -1.969 1.827", "its_clusters_with_outer_waters": [{"hydrogen_bonds_given_to_the_outer_waters": 11, "hydrogen_bonds_taken_from_them": 3, "ωB97M-V_charge_on_them_e": 0.64, "B3LYP-D4_bonds_to_the_centre_Å": {"amine N of C₂H₉N₂": [2.179], "OH": [1.893], "H₂O": [2.024, 2.101, 2.127, 2.127]}, "ωB97M-V_chemical_potential_less_that_with_no_outer_waters_kJ_per_mol": -43.8}], "the_first_cluster's_B3LYP-D4_atoms_Å": "Fe 0.000 0.000 0.000; N 1.170 3.377 0.833; C 0.723 3.825 -0.513; C 0.750 2.723 -1.558; N -0.286 1.680 -1.358; H 1.116 4.147 1.510; H 2.142 3.027 0.840; H 1.391 4.636 -0.833; H -0.290 4.236 -0.401; H 1.738 2.244 -1.593; H 0.584 3.212 -2.530; H -1.187 2.131 -1.146; H -0.432 1.218 -2.259; O 2.015 0.107 -0.156; O -2.104 -0.308 0.019; O -0.129 1.097 1.537; O 0.055 -1.166 -1.746; O 0.217 -1.836 1.051; H 0.580 2.576 1.190; H 2.549 -0.675 -0.463; H 2.545 0.625 0.523; H -2.607 -0.166 -0.828; H -2.505 0.338 0.655; H 0.415 0.869 2.328; H 0.319 -2.109 -1.664; H -0.589 -1.067 -2.505; H 0.889 -1.872 1.790; H -0.643 -2.199 1.393; O -2.697 1.759 1.677; H -1.723 1.642 1.844; H -3.143 1.724 2.536; O -2.281 -2.670 1.542; H -2.673 -2.492 2.411; H -2.520 -1.897 0.989; O 3.397 -2.066 -0.885; H 2.684 -2.740 -1.003; H 3.906 -2.057 -1.709; O 4.439 -2.076 1.692; H 4.167 -2.098 0.747; H 4.943 -1.240 1.795; O 3.307 1.545 1.626; H 2.816 1.297 2.444; H 4.223 1.208 1.753; O -1.615 -0.647 -3.731; H -1.998 -1.400 -4.206; H -2.369 -0.222 -3.258; O 1.632 0.607 3.595; H 1.528 0.819 4.535; H 1.813 -0.365 3.537; O -3.508 0.501 -2.122; H -4.444 0.257 -2.175; H -3.477 1.424 -1.764; O 2.091 -1.962 2.949; H 2.993 -2.024 2.516; H 2.027 -2.712 3.559; O -3.059 2.838 -0.829; H -3.498 3.697 -0.904; H -3.060 2.608 0.128; O 1.110 -3.541 -0.926; H 0.767 -3.199 -0.070; H 0.873 -4.479 -0.974; O 5.810 0.380 1.961; H 6.480 0.548 1.279; H 6.266 0.539 2.804"}], "notes_on_the_results": {"doubts": ["C₂H₈N₂: In a cluster with outer waters: It has an imaginary wavenumber of 102i cm⁻¹, which was counted as real, so it may not be a minimum."]}, "run_times": ["a search by a learned potential (OrbMol-v2, with a cheap continuum), with single points by B3LYP-D4 in C-PCM water in PySCF, 4 runs (3 to 31 atoms): 18 to 547 s each on 8 vCPUs (AMD EPYC, Intel Xeon).", "relaxation of the likeliest forms by B3LYP-D4 in C-PCM water, in PySCF (22 atoms): 554 s on 8 vCPUs (AMD EPYC).", "a search by a learned potential (OrbMol-v2, with a cheap continuum), with single points and forces by B3LYP-D4 in C-PCM water in PySCF, 3 runs (22 to 31 atoms): 166 to 2,382 s each on 8 vCPUs (AMD EPYC).", "relaxation of the likeliest forms by B3LYP-D4 in C-PCM water, in PySCF, 2 runs (3 to 12 atoms): 17 to 76 s each on 4 vCPUs (AMD EPYC).", "vibrations by B3LYP-D4 in C-PCM water, in PySCF, 2 runs (3 to 12 atoms): 5 to 132 s each on 4 vCPUs (AMD EPYC).", "def2-TZVPD single points in PySCF, in four functionals in SMD water, and in ωB97M-V also in C-PCM and a vacuum, 10 runs (3 to 28 atoms): 11 to 1,394 s each on 4 vCPUs (AMD EPYC, Intel Xeon).", "vibrations by B3LYP-D4 in C-PCM water, in PySCF, 2 runs (19 to 28 atoms): 302 to 1,178 s each on 16 vCPUs (AMD EPYC).", "a search of outer waters by a learned potential (OrbMol-v2, with a cheap continuum), 7 runs (48 to 64 atoms): 456 to 1,242 s each on 32 vCPUs (AMD EPYC, Intel Xeon).", "relaxation with outer waters by B3LYP-D4 in C-PCM water, in PySCF, 6 runs (48 to 55 atoms): 734 to 1,444 s each on 16 vCPUs (AMD EPYC, Intel Xeon).", "vibrations with outer waters by B3LYP-D4 in C-PCM water, in PySCF, 17 runs (48 to 64 atoms): 1,394 to 2,493 s each on 32 vCPUs (AMD EPYC, Intel Xeon).", "def2-TZVPD single points in PySCF, in three functionals in SMD water, 6 runs (48 to 55 atoms): 549 to 1,897 s each on 16 vCPUs (AMD EPYC).", "relaxation of the likeliest forms by B3LYP-D4 in C-PCM water, in PySCF, 4 runs (28 to 31 atoms): 492 to 1,193 s each on 16 vCPUs (AMD EPYC).", "a search by a learned potential (OrbMol-v2, with a cheap continuum and a closed-shell stand-in for the centre), with single points and forces by B3LYP-D4 in C-PCM water in PySCF (28 atoms): 796 s on 8 vCPUs (AMD EPYC).", "relaxation with outer waters by B3LYP-D4 in C-PCM water, in PySCF (64 atoms): 1,175 s on 32 vCPUs (AMD EPYC).", "def2-TZVPD single points in PySCF, in three functionals in SMD water (64 atoms): 1,531 s on 32 vCPUs (AMD EPYC)."]}